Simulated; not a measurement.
{"formula": "Co2Al9", "space_group": "P2_1/c", "property": "orbital make-up of the electronic states", "method": {"name": "r²SCAN, with Löwdin's projections of the states", "program": "our DFT code", "known_error": "In our tests on 61 crystals, our DFT code and VASP agreed within 0.05 eV on a centre and 1 point on a share nine times in ten, but another choice of orbitals often changes a share by 10 to 60% of itself, and typically moves a centre by 0.1 eV, or by 0.3 for an early metal's d and 0.7 for a metal's p."}, "notes": ["Our DFT code projects the states on free atoms' orbitals, made orthogonal by Löwdin's method, and our own script averages over energy, so counts and shares are approximate.", "A shell's centre is the mean energy of the middle 80% of its filled states, over all its element's atoms, and its marks are the means around their 10% and 90% points. Its count includes its share of the bonds, so a formally empty shell has one too.", "Energies are from the Fermi level, and states are counted down to −12 eV, or −17 for Al 3p. A shell may have gaps between its marks, so its centre is a mean and needn't be a level. Weight in a distant band can pull a mark far out, and the centre too.", "Densities of states are of both spins, and are converged to about 5%, except beside narrow peaks and in dips. Those at the Fermi level are averaged over about 0.1 eV, so beside a steep edge they take in its tail.", "The rest of the states lies in shells that aren't named, such as most elements' outer s, or in no orbital, as between the atoms. Most metals' empty p shells aren't projected on, so their neighbours' counts and shares take in part of that weight."], "structure": {"cell": {"a": 6.144, "b": 6.234, "c": 8.472, "beta": 95.1}, "sites": [["Co", "4e", 0.2636, 0.1178, 0.8335], ["Al", "2a", 0, 0, 0], ["Al", "4e", 0.0874, 0.7101, 0.2297], ["Al", "4e", 0.2159, 0.1142, 0.5435], ["Al", "4e", 0.3905, 0.6916, 0.4972], ["Al", "4e", 0.4068, 0.0362, 0.2671]], "relaxed_in": "r²SCAN", "starting_structure": "a calculated one from the Materials Project"}, "values": {"filled_shells": {"Co 3d": {"electrons_per_atom": 8.1, "centre_eV": -2.14, "lower_mark_eV": -3.7, "upper_mark_eV": -1.1}, "Al 3p": {"electrons_per_atom": 2.1, "centre_eV": -4.2, "lower_mark_eV": -8.6, "upper_mark_eV": -1.0}}, "states_at_the_fermi_level_per_eV_per_atom": 0.23, "mean_states_per_eV_per_atom_in_ranges_from_the_fermi_level": {"−1.5 to 0 eV": 0.51, "−0.3 to 0 eV": 0.24, "0 to 0.3 eV": 0.23, "0 to 1.5 eV": 0.31}, "shares_at_the_fermi_level_percent": {"Al 3p": 54, "Co 3d": 26, "the rest": 20}, "states_at_the_fermi_level_per_eV_per_atom_of_its_element": {"Co 3d": 0.33, "Al 3p": 0.15}}, "ground_state": {"method": "r²SCAN", "program": "our DFT code", "energy_above_hull_meV_per_atom": 0, "magnetic_order": "none"}, "notes_on_the_results": {"notes": ["Within 1.5 eV of the Fermi level the density of states, per eV and atom and averaged over about 0.1 eV, is highest (1.04) at −1.40 eV. Within 1.5 eV of the Fermi level it is lowest (0.22) at +0.20 eV."]}, "run_times": {"this_property": ["Our DFT code, r²SCAN single point with density of states (22 atoms, 180 k-points, 968-point k-mesh for the density of states): 52 s on 16 vCPUs (AMD EPYC)."]}}